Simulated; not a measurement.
{"series": "Fe through sheets with one chalcogen vacancy in the upper face", "what_changes": "the sheet", "about": "These values are gathered from the members' own records, and the series may have further members that aren't given here. A pair of members is compared in the methods that have both. The methods disagree on it if two put it in opposite orders, each by more than any stated margin, and it's otherwise too close to tell if one is within that margin. Signs are counted likewise. A percentage is null where the mean size is within the margin. Agreement between methods doesn't show that they're right.", "quantities": [{"quantity": "the barrier for one neutral atom to pass through, from where it lands on the upper face (0 where it falls into the opening; a low one can hide a deep trap, as it leaves out the energy to get away), in eV", "methods_and_checks": ["Plane-wave PAW DFT in our DFT code, on a neutral, free-standing sheet. r²SCAN+rVV10 (in TaS₂ and NbS₂, rev-vdW-DF2) relaxed the minima and paths, which the learned potential PET-MAD-S 1.6 proposed, and the other functionals are single points at its structures. The barriers are unchecked, as we found no measured one for a metal's passage through a known opening. Against related measurements, mostly on supported sheets or bulk crystals, r²SCAN+rVV10 missed two of our marks. Taking a top under the free atom's energy plus 0.3 eV as passable, it gave 4 of 5 reported outcomes (3 of them inferred with DFT's help), but not the only one that was blocked, Au at bilayer silica. For K on graphene it gave a binding 46% (0.46 eV) stronger, and a height just over 7% lower, than those on graphite, against marks of 25% and 7%. It met our marks on 6 bond lengths in graphene's holes (1.2% off on average; 4 are EXAFS fits of N-doped carbon powders) and on adatoms' sites and magnetism (5 of 6 right, but not Co's site). The search can miss a lower path or minimum. A second one, with other random starts and twice the effort, moved 5 of 58 random cases' barriers by over 0.1 eV: one down by 0.4 eV (53%), and four up by 8 to 14%. Another learned potential led DFT to a barrier over 0.1 eV lower in 2 of 27 (by 4 to 5%), and to such a deeper minimum in 1 of 28 (by 7% of its binding). Cells about twice as large moved 10 barriers by 0.05 eV on average (1.5% of their mean, but 45% of the smallest), and their binding energies by up to 7%, though the cases that depend most on the k-mesh weren't among them. In 4 cases VASP, on the same structures, differed by up to 0.02 eV in the barrier (at most 8%) and up to 0.13 eV in the binding energy (29% of that one)."], "members": [{"member": "monolayer 1H-MoSe₂", "r²SCAN+rVV10": 2.61, "HSE06+rVV10": 2.44, "rev-vdW-DF2": 2.68, "RPBE": 2.53}, {"member": "monolayer 1H-MoS₂", "note": "In r²SCAN+rVV10 the cell's moment is 4 μB at the upper landing and 2 at the top, so the barrier assumes that the spin changes freely on the way.", "r²SCAN+rVV10": 3.48, "HSE06+rVV10": 4.14, "rev-vdW-DF2": 2.94, "RPBE": 3.31}, {"member": "monolayer 1H-MoTe₂", "note": "In r²SCAN+rVV10 the cell's moment is 4 μB at the upper landing and 2 at the top, so the barrier assumes that the spin changes freely on the way.", "r²SCAN+rVV10": 2.89, "HSE06+rVV10": 2.85, "rev-vdW-DF2": 2.81, "RPBE": 2.74}, {"member": "monolayer 1H-NbS₂", "note": "A trap lies on the path, out of which the atom has to climb about 1.5 eV in rev-vdW-DF2, more than the barrier from above. In rev-vdW-DF2 the cell's moment is 3 μB at the upper landing and 0 at the top, so the barrier assumes that the spin changes freely on the way.", "rev-vdW-DF2": 1.27, "r²SCAN+rVV10": 1.99, "RPBE": 1.66}, {"member": "monolayer 1H-TaS₂", "note": "From above the atom can stop at a height of 1.8 Å, but a way that never rises more than 0.1 eV above that leads on to a minimum that is 0.13 eV lower, in rev-vdW-DF2 on the coarser k-mesh. So that minimum is taken as the landing.", "rev-vdW-DF2": 1.69, "r²SCAN+rVV10": 2.02, "RPBE": 1.86}, {"member": "monolayer 1H-WSe₂", "note": "In r²SCAN+rVV10 the cell's moment is 4 μB at the upper landing and 2 at the top, so the barrier assumes that the spin changes freely on the way.", "r²SCAN+rVV10": 3.07, "HSE06+rVV10": 3.42, "rev-vdW-DF2": 2.78, "RPBE": 2.81}, {"member": "monolayer 1H-WS₂", "r²SCAN+rVV10": 4.18, "HSE06+rVV10": 4.86, "rev-vdW-DF2": 3.78, "RPBE": 4.2}, {"member": "monolayer 1T-HfSe₂", "note": "From above the atom can stop at a height of 1.8 Å, but a way that never rises more than 0.1 eV above that leads on to a minimum that is 0.06 eV lower, in r²SCAN+rVV10 on the coarser k-mesh. So that minimum is taken as the landing. In r²SCAN+rVV10 the cell's moment is 2 μB at the upper landing and 4 at the top, so the barrier assumes that the spin changes freely on the way.", "r²SCAN+rVV10": 0.82, "HSE06+rVV10": 1.21, "rev-vdW-DF2": 0.62, "RPBE": 0.77}, {"member": "monolayer 1T-HfS₂", "note": "In r²SCAN+rVV10 the cell's moment is 2 μB at the upper landing and 4 at the top, so the barrier assumes that the spin changes freely on the way.", "r²SCAN+rVV10": 1.51, "HSE06+rVV10": 1.87, "rev-vdW-DF2": 1.35, "RPBE": 1.63}, {"member": "monolayer 1T-PtSe₂", "note": "On the way from below the atom meets a trap, out of which it has to climb about 1.4 eV in r²SCAN+rVV10, more than the barrier from that side. In r²SCAN+rVV10 the cell's moment is 2 μB at the upper landing and 4 at the top, so the barrier assumes that the spin changes freely on the way. In r²SCAN+rVV10 the opening holds the atom 2.3 eV more tightly than the perfect sheet does, so getting away costs more than passing. One end of the highest band was in another electronic state than its minimum, and 0.16 eV from it.", "r²SCAN+rVV10": 1.81, "HSE06+rVV10": 1.88, "rev-vdW-DF2": 1.64, "RPBE": 1.45}, {"member": "monolayer 1T-PtS₂", "note": "In r²SCAN+rVV10 the cell's moment is 2 μB at the upper landing and 4 at the top, so the barrier assumes that the spin changes freely on the way.", "r²SCAN+rVV10": 1.79, "HSE06+rVV10": 2.07, "rev-vdW-DF2": 1.77, "RPBE": 1.82}, {"member": "monolayer 1T-SnS₂", "r²SCAN+rVV10": 1.16, "HSE06+rVV10": 1.44, "rev-vdW-DF2": 0.54, "RPBE": 0.68}, {"member": "monolayer 1T-TiS₂", "r²SCAN+rVV10": 1.28, "HSE06+rVV10": 1.06, "rev-vdW-DF2": 1.3, "RPBE": 1.2}, {"member": "monolayer 1T-ZrS₂", "r²SCAN+rVV10": 1.35, "HSE06+rVV10": 1.62, "rev-vdW-DF2": 1.15, "RPBE": 1.31}, {"member": "monolayer GaS", "note": "A trap lies on the path, out of which the atom has to climb about 3.0 eV in r²SCAN+rVV10, more than the barrier from above. On the way from below the atom meets a trap, out of which it has to climb about 2.2 eV in r²SCAN+rVV10, more than the barrier from that side.", "r²SCAN+rVV10": 1.65, "HSE06+rVV10": 1.69, "rev-vdW-DF2": 1.31, "RPBE": 1.44}, {"member": "monolayer GaSe", "note": "A trap lies on the path, out of which the atom has to climb about 2.6 eV in r²SCAN+rVV10, more than the barrier from above. On the way from below the atom meets a trap, out of which it has to climb about 1.9 eV in r²SCAN+rVV10, more than the barrier from that side.", "r²SCAN+rVV10": 1.31, "HSE06+rVV10": 1.3, "rev-vdW-DF2": 0.98, "RPBE": 1.06}, {"member": "monolayer InSe", "r²SCAN+rVV10": 0.97, "HSE06+rVV10": 0.85, "rev-vdW-DF2": 0.88, "RPBE": 0.96}], "agreement": {"margin": 0.1, "all methods": {"on_each_member's_sign": {"agree": 17, "disagree": 0}, "on_each_pair's_order": {"agree": 108, "disagree": 11, "too_close_to_tell": 17}}, "rev-vdW-DF2 against r²SCAN+rVV10": {"on_each_member's_sign": {"agree": 17, "disagree": 0}, "on_each_pair's_order": {"agree": 116, "disagree": 3, "too_close_to_tell": 17}, "mean_difference": -0.259, "mean_absolute_difference_as_percent_of_the_mean_size": 13.5, "mean_absolute_difference_in_changes_between_members_as_percent_of_their_mean_size": 24.1}, "RPBE against r²SCAN+rVV10": {"on_each_member's_sign": {"agree": 17, "disagree": 0}, "on_each_pair's_order": {"agree": 121, "disagree": 4, "too_close_to_tell": 11}, "mean_difference": -0.145, "mean_absolute_difference_as_percent_of_the_mean_size": 8.3, "mean_absolute_difference_in_changes_between_members_as_percent_of_their_mean_size": 17.2}, "HSE06+rVV10 against r²SCAN+rVV10": {"on_each_member's_sign": {"agree": 15, "disagree": 0}, "on_each_pair's_order": {"agree": 93, "disagree": 5, "too_close_to_tell": 7}, "mean_difference": 0.188, "mean_absolute_difference_as_percent_of_the_mean_size": 13.2, "mean_absolute_difference_in_changes_between_members_as_percent_of_their_mean_size": 28.8}}}, {"quantity": "the atom's binding energy in the deepest minimum that was found at the opening with the sheet's atoms in their places, from the free atom (positive where it binds), in eV", "methods_and_checks": ["Plane-wave PAW DFT in our DFT code, on a neutral, free-standing sheet. r²SCAN+rVV10 (in TaS₂ and NbS₂, rev-vdW-DF2) relaxed the minima and paths, which the learned potential PET-MAD-S 1.6 proposed, and the other functionals are single points at its structures. The barriers are unchecked, as we found no measured one for a metal's passage through a known opening. Against related measurements, mostly on supported sheets or bulk crystals, r²SCAN+rVV10 missed two of our marks. Taking a top under the free atom's energy plus 0.3 eV as passable, it gave 4 of 5 reported outcomes (3 of them inferred with DFT's help), but not the only one that was blocked, Au at bilayer silica. For K on graphene it gave a binding 46% (0.46 eV) stronger, and a height just over 7% lower, than those on graphite, against marks of 25% and 7%. It met our marks on 6 bond lengths in graphene's holes (1.2% off on average; 4 are EXAFS fits of N-doped carbon powders) and on adatoms' sites and magnetism (5 of 6 right, but not Co's site). The search can miss a lower path or minimum. A second one, with other random starts and twice the effort, moved 5 of 58 random cases' barriers by over 0.1 eV: one down by 0.4 eV (53%), and four up by 8 to 14%. Another learned potential led DFT to a barrier over 0.1 eV lower in 2 of 27 (by 4 to 5%), and to such a deeper minimum in 1 of 28 (by 7% of its binding). Cells about twice as large moved 10 barriers by 0.05 eV on average (1.5% of their mean, but 45% of the smallest), and their binding energies by up to 7%, though the cases that depend most on the k-mesh weren't among them. In 4 cases VASP, on the same structures, differed by up to 0.02 eV in the barrier (at most 8%) and up to 0.13 eV in the binding energy (29% of that one)."], "members": [{"member": "monolayer 1H-MoSe₂", "r²SCAN+rVV10": 3.91, "HSE06+rVV10": 3.54, "rev-vdW-DF2": 3.77, "RPBE": 3.08}, {"member": "monolayer 1H-MoS₂", "r²SCAN+rVV10": 3.76, "HSE06+rVV10": 3.41, "rev-vdW-DF2": 3.67, "RPBE": 2.96}, {"member": "monolayer 1H-MoTe₂", "r²SCAN+rVV10": 4.31, "HSE06+rVV10": 3.91, "rev-vdW-DF2": 4.22, "RPBE": 3.5}, {"member": "monolayer 1H-NbS₂", "rev-vdW-DF2": 4.34, "r²SCAN+rVV10": 4.21, "RPBE": 3.6}, {"member": "monolayer 1H-TaS₂", "rev-vdW-DF2": 4.06, "r²SCAN+rVV10": 3.91, "RPBE": 3.29}, {"member": "monolayer 1H-WSe₂", "r²SCAN+rVV10": 3.73, "HSE06+rVV10": 3.28, "rev-vdW-DF2": 3.69, "RPBE": 2.96}, {"member": "monolayer 1H-WS₂", "r²SCAN+rVV10": 3.63, "HSE06+rVV10": 3.09, "rev-vdW-DF2": 3.67, "RPBE": 2.94}, {"member": "monolayer 1T-HfSe₂", "r²SCAN+rVV10": 3.76, "HSE06+rVV10": 2.88, "rev-vdW-DF2": 3.91, "RPBE": 3.25}, {"member": "monolayer 1T-HfS₂", "r²SCAN+rVV10": 3.84, "HSE06+rVV10": 2.9, "rev-vdW-DF2": 4.03, "RPBE": 3.33}, {"member": "monolayer 1T-PtSe₂", "note": "One end of the highest band was in another electronic state than its minimum, and 0.16 eV from it.", "r²SCAN+rVV10": 4.5, "HSE06+rVV10": 3.98, "rev-vdW-DF2": 4.26, "RPBE": 3.46}, {"member": "monolayer 1T-PtS₂", "note": "In r²SCAN+rVV10 a minimum with an atom of the sheet out of its place lies 0.09 eV deeper.", "r²SCAN+rVV10": 4.24, "HSE06+rVV10": 3.73, "rev-vdW-DF2": 4.03, "RPBE": 3.22}, {"member": "monolayer 1T-SnS₂", "r²SCAN+rVV10": 4.8, "HSE06+rVV10": 3.73, "rev-vdW-DF2": 5.13, "RPBE": 4.31}, {"member": "monolayer 1T-TiS₂", "r²SCAN+rVV10": 4.08, "HSE06+rVV10": 2.92, "rev-vdW-DF2": 4.36, "RPBE": 3.63}, {"member": "monolayer 1T-ZrS₂", "r²SCAN+rVV10": 4.09, "HSE06+rVV10": 3.11, "rev-vdW-DF2": 4.27, "RPBE": 3.59}, {"member": "monolayer GaS", "r²SCAN+rVV10": 4.38, "HSE06+rVV10": 3.33, "rev-vdW-DF2": 4.45, "RPBE": 3.71}, {"member": "monolayer GaSe", "r²SCAN+rVV10": 4.53, "HSE06+rVV10": 3.48, "rev-vdW-DF2": 4.58, "RPBE": 3.86}, {"member": "monolayer InSe", "r²SCAN+rVV10": 3.92, "HSE06+rVV10": 2.98, "rev-vdW-DF2": 3.99, "RPBE": 3.34}], "agreement": {"margin": 0.1, "all methods": {"on_each_member's_sign": {"agree": 17, "disagree": 0}, "on_each_pair's_order": {"agree": 67, "disagree": 36, "too_close_to_tell": 33}}, "rev-vdW-DF2 against r²SCAN+rVV10": {"on_each_member's_sign": {"agree": 17, "disagree": 0}, "on_each_pair's_order": {"agree": 97, "disagree": 5, "too_close_to_tell": 34}, "mean_difference": 0.0488, "mean_absolute_difference_as_percent_of_the_mean_size": 3.5, "mean_absolute_difference_in_changes_between_members_as_percent_of_their_mean_size": 49.9}, "RPBE against r²SCAN+rVV10": {"on_each_member's_sign": {"agree": 17, "disagree": 0}, "on_each_pair's_order": {"agree": 98, "disagree": 10, "too_close_to_tell": 28}, "mean_difference": -0.681, "mean_absolute_difference_as_percent_of_the_mean_size": 16.6, "mean_absolute_difference_in_changes_between_members_as_percent_of_their_mean_size": 53.0}, "HSE06+rVV10 against r²SCAN+rVV10": {"on_each_member's_sign": {"agree": 15, "disagree": 0}, "on_each_pair's_order": {"agree": 62, "disagree": 19, "too_close_to_tell": 24}, "mean_difference": -0.747, "mean_absolute_difference_as_percent_of_the_mean_size": 18.2, "mean_absolute_difference_in_changes_between_members_as_percent_of_their_mean_size": 84.9}}}]}